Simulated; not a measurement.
{"property": "adsorption energy", "adsorbate": "H2O", "adsorbate_name": "water", "adsorbate_formula": "H2O", "surface": "graphite(0001)", "series": ["Adsorption of the hydrides of C, N, O and F on graphite(0001), changing the element", "Adsorption of water and the alcohols, ROH, on graphite(0001), changing the group R", "Adsorption of OHx on graphite(0001), changing the number of H", "Adsorption of oxidants on graphite(0001), changing the oxidant", "Adsorption of H2O on layered materials, changing the material"], "definition": "The energy of the slab with one adsorbate, less those of the relaxed clean slab and the free adsorbate, so that a negative one means binding. It has no zero-point, thermal or spin–orbit term.", "method": "Plane-wave PAW DFT, with a dipole correction and Gaussian smearing of 0.2 eV, extrapolated to none. r²SCAN+rVV10 relaxed the slabs at a cutoff of 570 eV with a shifted 3×3 mesh. rev-vdW-DF2 and RPBE-D3 are self-consistent single points on those structures, at 510 eV. D3 is the dftd3 library's, with zero damping for RPBE. The free adsorbate is in a box, at Γ with 0.01 eV of smearing. The DFT code's cutoffs are the middle of a smooth edge, and its single points have its search for lower electronic states. The slab's runs have no spin.", "slab": "The slab was cut from the bulk crystal, with 3 sheets. The lowest 2 are held. Its cell has 150 C, and one adsorbate on one side, which is 0.77 per nm².", "search": "The learned potential PET-MAD with D3 and another learned potential proposed poses from 208 starts and 24 further moves. DFT took a few steps in 10 trials, and went on to relax 4. The search was for the whole molecule, and didn't look for its reactions, whose products may lie much lower. Starts were put in contact, so a barrier may lie between the gas and a structure here.", "known_errors": "Against 9 measured energies of hydrocarbons, N₂ and CO on graphite or graphene, r²SCAN+rVV10 passed our check. It missed them by 0.01 eV on average (3% of their mean), and changes between like cases by 0.02 eV (7%). The other methods' errors in the energies were 6% in rev-vdW-DF2 and 6% in RPBE-D3. In 76 adsorptions of molecules on silicon and, less often, its oxide and nitride, mostly weak ones, the mean differences from our values corrected to CCSD(T) were 8% (0.05 eV) for r²SCAN+rVV10, 10% for rev-vdW-DF2, 12% for ωB97M-V, 15% for RPBE-D3 and 17% for HSE06-D3. In 70 random cases, two searches that were at least as thorough as this one differed by over 0.05 eV in five (by up to 1.2 eV, or about 50%), and in a sixth only one of them found a minimum with the molecule whole. So a lower structure is missed in a few per cent or more. In 25 cases, 1.3 to 2 times the area moved the energy by 0.02 eV on average (1%), and 0.19 at most. In 27 cases on nine crystalline faces, a slab half as thick again moved it by 0.01 eV on average (1%) and 0.08 at most, but on rutile TiO₂(110) the thickness moved it by up to 0.3 eV (12%).", "adsorption_energy_eV": {"r²SCAN+rVV10": -0.14, "rev-vdW-DF2": -0.12, "RPBE-D3": -0.13}, "agreement": "The 3 functionals agree on the sign. They span 0.02 eV, or 14% of r²SCAN+rVV10's value.", "in_r²SCAN+rVV10": {"geometry": {"about": "A bond here is a distance within 0.4 Å of the sum of two covalent radii, or 0.3 Å with H.", "binding": "No atom of it is within bonding distance of the surface, and it has no ordinary hydrogen bond.", "pair_that_comes_nearest_to_a_bond_ang": {"adsorbate H to surface C": 2.52}, "height_of_its_lowest_O_over_the_outermost_C_ang": 3.1, "its_most_changed_bonds_free_and_adsorbed_ang": {"O–H": [[0.96, 0.962], [0.96, 0.96]]}, "largest_move_in_the_slab_but_for_H_ang": {"C": 0.07}, "shortest_distance_to_its_periodic_images_ang": 11.61}, "parts_of_the_energy_eV": {"straining_the_slab": 0.0, "straining_the_adsorbate": 0.0, "joining_the_two_in_those_shapes": -0.14}, "rVV10's_term_within_the_whole_eV": -0.08, "bader_charges_e": {"net_on_the_adsorbate's_atoms": -0.01}, "dipole_of_the_free_adsorbate_debye": 1.84, "work_function_clean_and_covered_eV": [4.29, 4.26], "vibrations": {"about": "Harmonic and unscaled. The slab is fixed. Modes against the surface are rough, and those under 100 cm⁻¹ aren't listed.", "free_per_cm": [3914, 3808, 1639], "adsorbed_per_cm": [3889, 3781, 1631, 145], "change_of_zero_point_energy_on_adsorption_eV": 0.02}, "structure": {"about": "In Å, from the slab's nearest atom, with z along the outward normal.", "cell_ang": [[12.274, 0.0, 0.0], [-6.137, 10.629, 0.0], [0.0, 0.0, 24.0]], "adsorbate": ["O 1.31 -0.33 3.10", "H 0.86 -0.72 3.86", "H 0.63 -0.27 2.43"], "nearest_atoms_of_the_slab": ["C 0.00 0.00 0.00", "C 1.23 0.71 0.00", "C 0.00 -1.42 0.00", "C 2.46 0.00 0.00", "C 1.23 -2.13 0.00", "C -1.23 0.71 0.00", "C 2.45 -1.42 0.00", "C 1.23 2.13 0.00", "C -1.23 -2.13 0.01", "C -1.23 2.13 0.01"]}}, "orbital_levels_from_the_vacuum_eV": {"about": "An empty level within 1.2 eV of the vacuum is left out.", "r²SCAN+rVV10": {"free_adsorbate": {"highest_filled": -7.59}}}, "runs_below": "They are those on the slab with its adsorbate, and any that ran out of memory. The references' had like inputs, and are left out with their warnings. The first steps were stopped after six on purpose, which the DFT code can call a failure.", "run_times": ["relaxations with a learned potential, and not DFT (153 atoms): 18 s on one shared H100.", "search for poses with the learned potential PET-MAD-S 1.6.0 and D3 (153 atoms): 2,366 s on 16 vCPUs (AMD EPYC).", "r²SCAN+rVV10 first steps from several poses in the DFT code, 3 runs (153 atoms): 528 to 920 s each on 8 vCPUs (AMD EPYC).", "r²SCAN+rVV10 relaxation, 6 runs (153 atoms): 121 to 5,251 s each on 8 vCPUs (AMD EPYC).", "r²SCAN+rVV10 forces at displaced structures, for vibrations, in the DFT code (153 atoms): 1,631 s on 8 vCPUs (AMD EPYC).", "r²SCAN+rVV10 single point, 2 runs (153 atoms): 171 to 228 s each on 8 vCPUs (AMD EPYC).", "rev-vdW-DF2 and RPBE single points (153 atoms): 223 s on 8 vCPUs (Intel Xeon)."]}